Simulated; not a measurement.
{"formula": "C22H28I2N4O2PtS2", "space_group": "P-1", "property": "electric field gradients and quadrupole couplings", "method": {"name": "r²SCAN+rVV10", "program": "dft", "known_error": "In our tests on 74 crystals, 83 quadrupole couplings of various elements lay typically 10% from the measured ones, and within 25% four times in five, though small ones can be far off."}, "notes": ["The gradients are for atoms at rest. Vzz is the tensor's principal value of largest size. A coupling is the size of eQVzz/h, for the isotope's tabulated quadrupole moment Q (Stone, IAEA, INDC(NDS)-0833, 2021). A site's number counts its element's sites in the structure's order.", "Spin–orbit coupling is left out, which can move the gradients at and beside Pt and I. In our tests it moved some heavy elements' by next to nothing, and Bi's in Bi₂Se₃ by over half.", "Our tests had no ²H, and no ¹⁴N in a molecule. Where water or a CH₃, NH₃ or NH₄ group turns, a measured coupling is an average, and can be far smaller.", "The remaining notes are on the crystal's structure and ground state.", "In a crystal of molecules, the gap in r²SCAN+rVV10 was typically 35 to 45% narrower than by G₀W₀ in our tests.", "With spin–orbit coupling a gap in r²SCAN+rVV10 is usually too narrow, so it needn't be nearer the real one than the gap without."], "caution": "Some of these results are doubtful; see the notes after them.", "structure": {"cell": {"a": 7.287, "b": 10.175, "c": 10.427, "alpha": 67.63, "beta": 74.28, "gamma": 70.28}, "sites": [["N", "2i", 0.0601, 0.1207, 0.2314], ["N", "2i", 0.2434, 0.9221, 0.3882], ["H", "2i", 0.0173, 0.4581, 0.35], ["H", "2i", -0.0064, 0.1494, 0.1471], ["H", "2i", 0.1666, 0.2817, 0.7536], ["H", "2i", 0.1911, 0.6686, 0.9226], ["H", "2i", 0.2395, 0.999, 0.4301], ["H", "2i", 0.2568, 0.6986, 0.4819], ["H", "2i", 0.2961, 0.4411, 0.4706], ["H", "2i", 0.349, 0.4205, 0.3025], ["H", "2i", 0.3628, 0.2183, 0.9393], ["H", "2i", 0.3729, 0.4126, 0.0223], ["H", "2i", 0.3659, 0.7898, 0.6353], ["H", "2i", 0.4299, 0.176, 0.4954], ["H", "2i", 0.4587, 0.74, 0.3502], ["H", "2i", 0.4895, 0.519, 0.6473], ["Pt", "1a", 0, 0, 0], ["C", "2i", 0.0455, 0.2269, 0.2883], ["C", "2i", 0.0674, 0.5117, 0.7323], ["C", "2i", 0.0707, 0.6222, 0.7796], ["C", "2i", 0.1532, 0.9732, 0.2783], ["C", "2i", 0.1703, 0.3671, 0.7903], ["C", "2i", 0.1814, 0.5859, 0.8848], ["C", "2i", 0.2801, 0.3312, 0.895], ["C", "2i", 0.286, 0.4409, 0.9414], ["C", "2i", 0.3573, 0.7702, 0.4396], ["C", "2i", 0.4149, 0.4066, 0.3906], ["C", "2i", 0.4697, 0.7526, 0.5504], ["O", "2i", 0.1244, 0.1971, 0.3897], ["S", "2i", 0.1548, 0.8586, 0.194], ["I", "2i", 0.348, 0.9496, 0.841]], "relaxed_in": "r²SCAN+rVV10", "starting_structure": "a measured one from the Crystallography Open Database"}, "values": {"sites": {"N1": {"Vzz_1e21_V_per_m2": -7.0, "asymmetry": 0.44, "isotope": "14N", "quadrupole_coupling_size_MHz": 3.46, "highest_NQR_line_MHz": 2.97}, "N2": {"Vzz_1e21_V_per_m2": -6.39, "asymmetry": 0.43, "isotope": "14N", "quadrupole_coupling_size_MHz": 3.16, "highest_NQR_line_MHz": 2.71}, "H1": {"Vzz_1e21_V_per_m2": 2.86, "asymmetry": 0.04, "isotope": "2H", "quadrupole_coupling_size_MHz": 0.198, "highest_NQR_line_MHz": 0.15}, "H2": {"Vzz_1e21_V_per_m2": 3.33, "asymmetry": 0.21, "isotope": "2H", "quadrupole_coupling_size_MHz": 0.23, "highest_NQR_line_MHz": 0.185}, "H3": {"Vzz_1e21_V_per_m2": 2.82, "asymmetry": 0.05, "isotope": "2H", "quadrupole_coupling_size_MHz": 0.195, "highest_NQR_line_MHz": 0.148}, "H4": {"Vzz_1e21_V_per_m2": 2.82, "asymmetry": 0.1, "isotope": "2H", "quadrupole_coupling_size_MHz": 0.195, "highest_NQR_line_MHz": 0.151}, "H5": {"Vzz_1e21_V_per_m2": 3.08, "asymmetry": 0.18, "isotope": "2H", "quadrupole_coupling_size_MHz": 0.213, "highest_NQR_line_MHz": 0.169}, "H6": {"Vzz_1e21_V_per_m2": 2.64, "asymmetry": 0.06, "isotope": "2H", "quadrupole_coupling_size_MHz": 0.183, "highest_NQR_line_MHz": 0.14}, "H7": {"Vzz_1e21_V_per_m2": 2.81, "asymmetry": 0.02, "isotope": "2H", "quadrupole_coupling_size_MHz": 0.194, "highest_NQR_line_MHz": 0.147}, "H8": {"Vzz_1e21_V_per_m2": 2.85, "asymmetry": 0.02, "isotope": "2H", "quadrupole_coupling_size_MHz": 0.197, "highest_NQR_line_MHz": 0.149}, "H9": {"Vzz_1e21_V_per_m2": 2.78, "asymmetry": 0.04, "isotope": "2H", "quadrupole_coupling_size_MHz": 0.192, "highest_NQR_line_MHz": 0.146}, "H10": {"Vzz_1e21_V_per_m2": 2.86, "asymmetry": 0.05, "isotope": "2H", "quadrupole_coupling_size_MHz": 0.198, "highest_NQR_line_MHz": 0.151}, "H11": {"Vzz_1e21_V_per_m2": 2.7, "asymmetry": 0.04, "isotope": "2H", "quadrupole_coupling_size_MHz": 0.187, "highest_NQR_line_MHz": 0.142}, "H12": {"Vzz_1e21_V_per_m2": 2.7, "asymmetry": 0.02, "isotope": "2H", "quadrupole_coupling_size_MHz": 0.186, "highest_NQR_line_MHz": 0.141}, "H13": {"Vzz_1e21_V_per_m2": 2.63, "asymmetry": 0.07, "isotope": "2H", "quadrupole_coupling_size_MHz": 0.182, "highest_NQR_line_MHz": 0.139}, "H14": {"Vzz_1e21_V_per_m2": 2.79, "asymmetry": 0.03, "isotope": "2H", "quadrupole_coupling_size_MHz": 0.193, "highest_NQR_line_MHz": 0.146}, "Pt": {"Vzz_1e21_V_per_m2": null}, "C1": {"Vzz_1e21_V_per_m2": 3.3, "asymmetry": 0.88}, "C2": {"Vzz_1e21_V_per_m2": 3.39, "asymmetry": 0.16}, "C3": {"Vzz_1e21_V_per_m2": 1.93, "asymmetry": 0.89}, "C4": {"Vzz_1e21_V_per_m2": 1.95, "asymmetry": 0.94}, "C5": {"Vzz_1e21_V_per_m2": 3.28, "asymmetry": 0.02}, "C6": {"Vzz_1e21_V_per_m2": 3.04, "asymmetry": 0.17}, "C7": {"Vzz_1e21_V_per_m2": 3.75, "asymmetry": 0.05}, "C8": {"Vzz_1e21_V_per_m2": 3.01, "asymmetry": 0.11}, "C9": {"Vzz_1e21_V_per_m2": 3.52, "asymmetry": 0.07}, "C10": {"Vzz_1e21_V_per_m2": 0.62, "asymmetry": 0.28}, "C11": {"Vzz_1e21_V_per_m2": 0.79, "asymmetry": 0.92}, "O": {"Vzz_1e21_V_per_m2": -15.3, "asymmetry": 0.13, "isotope": "17O", "quadrupole_coupling_size_MHz": 9.45, "highest_NQR_line_MHz": 2.83}, "S": {"Vzz_1e21_V_per_m2": 18.4, "asymmetry": 0.36, "isotope": "33S", "quadrupole_coupling_size_MHz": 30.9, "highest_NQR_line_MHz": 15.8}, "I": {"Vzz_1e21_V_per_m2": 67.8, "asymmetry": 0.2, "Vzz_axis": "towards a neighbouring Pt", "isotope": "127I", "quadrupole_coupling_size_MHz": 1127, "highest_NQR_line_MHz": 336}}}, "ground_state": {"method": "r²SCAN+rVV10", "program": "dft", "energy_above_hull_meV_per_atom": 161, "magnetic_order": "none"}, "notes_on_the_results": {"notes": ["In 10²¹ V/m², Vzz comes out as −15.4 (asymmetry 0.94) at Pt. That isn't given as a value, since it's what is left of large parts that cancel, on which our codes have disagreed.", "By Löwdin's projections, I's p orbital along the axis of Vzz holds 1.49 electrons, and the two across it 1.95 each on average. These counts move charge from anions to cations, so they compare only between sites with like neighbours, and to about 0.03 electron. In our tests such counts followed large changes of a gradient, but not always those of about 10%.", "Where the asymmetry is near 1, Vzz's sign and axis say little."]}, "run_times": {"this_property": ["r²SCAN+rVV10 single point with electric field gradients (61 atoms, 72 k-points): 23 s on 16 vCPUs (AMD EPYC).", "r²SCAN+rVV10 single point (61 atoms, 72 k-points): 43 s on 16 vCPUs (AMD EPYC).", "Together these used 18 vCPU-minutes."]}}